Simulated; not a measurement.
{"formula": "C16H12Br2CuN4", "space_group": "P-1", "property": "electric field gradients and quadrupole couplings", "method": {"name": "r²SCAN+rVV10", "program": "dft", "known_error": "In our tests on 74 crystals, none a known magnet or with a U, 83 quadrupole couplings lay typically 10% from the measured ones, but small ones can be far off, and in four salts with nearly degenerate d orbitals Fe's Mössbauer splittings were mostly 1.6 to 3 times too large."}, "notes": ["The gradients are for atoms at rest. Vzz is the tensor's principal value of largest size. A coupling is the size of eQVzz/h, for the isotope's tabulated quadrupole moment Q (Stone, IAEA, INDC(NDS)-0833, 2021). A site's number counts its element's sites in the structure's order.", "The gradients are those of the magnetic state, whose order, uneven filling of the orbitals or slight distortion can give a site a gradient or an asymmetry that the structure's symmetry forbids. Where it makes a site's atoms differ, the largest is given. An NQR line leaves out the hyperfine field of that order, which would split it.", "Our tests had no ²H, and no ¹⁴N in a molecule. Where water or a CH₃, NH₃ or NH₄ group turns, a measured coupling is an average, and can be far smaller.", "The remaining notes are on the crystal's structure and ground state.", "r²SCAN binds monovalent Cu in halides too weakly against divalent Cu and the metal, by 0.3 to 0.5 eV for each Cu atom in our tests against measurement. So it makes the real CuCl, CuBr and CuI unstable, and halides with less Cu too stable.", "Without a U, the gap in r²SCAN+rVV10 of a compound with moments on an open d shell can be several times too narrow.", "r²SCAN+rVV10 can choose the wrong magnetic order, or give one to a crystal that really has none."], "caution": "Some of these results are doubtful; see the notes after them.", "structure": {"cell": {"a": 7.906, "b": 9.053, "c": 10.665, "alpha": 91.64, "beta": 94.15, "gamma": 96.57}, "sites": [["Cu", "2i", 0.2135, 0.2175, 0.2688], ["C", "2i", 0.0318, 0.7768, 0.1511], ["C", "2i", 0.0489, 0.9309, 0.1769], ["C", "2i", 0.1684, 0.76, 0.8512], ["C", "2i", 0.1717, 0.5978, 0.8328], ["C", "2i", 0.1715, 0.7022, 0.1811], ["C", "2i", 0.2326, 0.9991, 0.9112], ["C", "2i", 0.2495, 0.9484, 0.5788], ["C", "2i", 0.2685, 0.8005, 0.557], ["C", "2i", 0.2964, 0.8646, 0.913], ["C", "2i", 0.3253, 0.9317, 0.262], ["C", "2i", 0.3257, 0.7791, 0.2369], ["C", "2i", 0.3826, 0.1989, 0.6698], ["C", "2i", 0.3848, 0.0438, 0.6405], ["C", "2i", 0.4226, 0.7464, 0.596], ["C", "2i", 0.4669, 0.0215, 0.3237], ["C", "2i", 0.4788, 0.7156, 0.2717], ["N", "2i", 0.0337, 0.8272, 0.8131], ["N", "2i", 0.0742, 0.9743, 0.8504], ["N", "2i", 0.1901, 0.0034, 0.2316], ["N", "2i", 0.4478, 0.1667, 0.3454], ["H", "2i", 0.0862, 0.2799, 0.8942], ["H", "2i", 0.0992, 0.5558, 0.7456], ["H", "2i", 0.1153, 0.5407, 0.9116], ["H", "2i", 0.1313, 0.9922, 0.5493], ["H", "2i", 0.1656, 0.5834, 0.1617], ["H", "2i", 0.1657, 0.7234, 0.5116], ["H", "2i", 0.2829, 0.1093, 0.9486], ["H", "2i", 0.2687, 0.2493, 0.6409], ["H", "2i", 0.3035, 0.5726, 0.8344], ["H", "2i", 0.4195, 0.8398, 0.9516], ["H", "2i", 0.4411, 0.631, 0.5783], ["H", "2i", 0.4813, 0.5979, 0.251], ["Br", "2i", 0.1786, 0.4056, 0.4235], ["Br", "2i", 0.3339, 0.3518, 0.0831]], "relaxed_in": "r²SCAN+rVV10", "starting_structure": "a measured one from the Crystallography Open Database"}, "values": {"sites": {"Cu": {"Vzz_1e21_V_per_m2": 14.8, "asymmetry": 1.0, "isotope": "63Cu", "quadrupole_coupling_size_MHz": 78.9, "highest_NQR_line_MHz": 45.6}, "C1": {"Vzz_1e21_V_per_m2": 2.32, "asymmetry": 0.71}, "C2": {"Vzz_1e21_V_per_m2": -2.34, "asymmetry": 0.13}, "C3": {"Vzz_1e21_V_per_m2": 2.62, "asymmetry": 0.96}, "C4": {"Vzz_1e21_V_per_m2": 1.25, "asymmetry": 0.68}, "C5": {"Vzz_1e21_V_per_m2": 4.14, "asymmetry": 0.22}, "C6": {"Vzz_1e21_V_per_m2": -3.21, "asymmetry": 0.04}, "C7": {"Vzz_1e21_V_per_m2": 3.47, "asymmetry": 0.22}, "C8": {"Vzz_1e21_V_per_m2": 3.23, "asymmetry": 0.23}, "C9": {"Vzz_1e21_V_per_m2": 1.65, "asymmetry": 0.57}, "C10": {"Vzz_1e21_V_per_m2": -2.53, "asymmetry": 0.73}, "C11": {"Vzz_1e21_V_per_m2": 2.64, "asymmetry": 0.11}, "C12": {"Vzz_1e21_V_per_m2": 2.81, "asymmetry": 0.45}, "C13": {"Vzz_1e21_V_per_m2": 2.84, "asymmetry": 0.11}, "C14": {"Vzz_1e21_V_per_m2": 3.38, "asymmetry": 0.76}, "C15": {"Vzz_1e21_V_per_m2": -2.29, "asymmetry": 0.73}, "C16": {"Vzz_1e21_V_per_m2": 3.2, "asymmetry": 0.38}, "N1": {"Vzz_1e21_V_per_m2": 8.58, "asymmetry": 0.24, "isotope": "14N", "quadrupole_coupling_size_MHz": 4.24, "highest_NQR_line_MHz": 3.43}, "N2": {"Vzz_1e21_V_per_m2": -7.17, "asymmetry": 0.59, "isotope": "14N", "quadrupole_coupling_size_MHz": 3.55, "highest_NQR_line_MHz": 3.19}, "N3": {"Vzz_1e21_V_per_m2": -5.13, "asymmetry": 0.38, "isotope": "14N", "quadrupole_coupling_size_MHz": 2.53, "highest_NQR_line_MHz": 2.14}, "N4": {"Vzz_1e21_V_per_m2": -5.4, "asymmetry": 0.05, "isotope": "14N", "quadrupole_coupling_size_MHz": 2.67, "highest_NQR_line_MHz": 2.04}, "H1": {"Vzz_1e21_V_per_m2": 2.68, "asymmetry": 0.09, "isotope": "2H", "quadrupole_coupling_size_MHz": 0.185, "highest_NQR_line_MHz": 0.143}, "H2": {"Vzz_1e21_V_per_m2": 2.7, "asymmetry": 0.03, "isotope": "2H", "quadrupole_coupling_size_MHz": 0.187, "highest_NQR_line_MHz": 0.142}, "H3": {"Vzz_1e21_V_per_m2": 2.77, "asymmetry": 0.05, "isotope": "2H", "quadrupole_coupling_size_MHz": 0.191, "highest_NQR_line_MHz": 0.146}, "H4": {"Vzz_1e21_V_per_m2": 2.88, "asymmetry": 0.05, "isotope": "2H", "quadrupole_coupling_size_MHz": 0.199, "highest_NQR_line_MHz": 0.152}, "H5": {"Vzz_1e21_V_per_m2": 2.71, "asymmetry": 0.05, "isotope": "2H", "quadrupole_coupling_size_MHz": 0.187, "highest_NQR_line_MHz": 0.143}, "H6": {"Vzz_1e21_V_per_m2": 2.76, "asymmetry": 0.06, "isotope": "2H", "quadrupole_coupling_size_MHz": 0.191, "highest_NQR_line_MHz": 0.146}, "H7": {"Vzz_1e21_V_per_m2": 2.63, "asymmetry": 0.11, "isotope": "2H", "quadrupole_coupling_size_MHz": 0.182, "highest_NQR_line_MHz": 0.141}, "H8": {"Vzz_1e21_V_per_m2": 2.79, "asymmetry": 0.08, "isotope": "2H", "quadrupole_coupling_size_MHz": 0.193, "highest_NQR_line_MHz": 0.149}, "H9": {"Vzz_1e21_V_per_m2": 2.73, "asymmetry": 0.04, "isotope": "2H", "quadrupole_coupling_size_MHz": 0.189, "highest_NQR_line_MHz": 0.143}, "H10": {"Vzz_1e21_V_per_m2": 2.9, "asymmetry": 0.06, "isotope": "2H", "quadrupole_coupling_size_MHz": 0.2, "highest_NQR_line_MHz": 0.153}, "H11": {"Vzz_1e21_V_per_m2": 2.75, "asymmetry": 0.05, "isotope": "2H", "quadrupole_coupling_size_MHz": 0.19, "highest_NQR_line_MHz": 0.145}, "H12": {"Vzz_1e21_V_per_m2": 2.79, "asymmetry": 0.07, "isotope": "2H", "quadrupole_coupling_size_MHz": 0.192, "highest_NQR_line_MHz": 0.148}, "Br1": {"Vzz_1e21_V_per_m2": 27.2, "asymmetry": 0.16, "isotope": "79Br", "quadrupole_coupling_size_MHz": 203, "highest_NQR_line_MHz": 102}, "Br2": {"Vzz_1e21_V_per_m2": 14.0, "asymmetry": 0.12, "isotope": "79Br", "quadrupole_coupling_size_MHz": 104, "highest_NQR_line_MHz": 52.3}}}, "ground_state": {"method": "r²SCAN+rVV10", "program": "dft", "energy_above_hull_meV_per_atom": 227, "magnetic_order": "antiferromagnetic"}, "notes_on_the_results": {"notes": ["By Löwdin's projections, Cu's d orbitals hold 9.34 electrons, and dxy + dx²−y² − (dxz + dyz)/2 − dz² is +0.40, with z along the axis of Vzz. These counts move charge from anions to cations, so they compare only between sites with like neighbours, and to about 0.03 electron. A positive imbalance makes Vzz more positive, but uneven p orbitals, which aren't counted, often outweigh it.", "Where the asymmetry is near 1, Vzz's sign and axis say little.", "The remaining notes are on the crystal's structure and ground state.", "Its volume ends 5% smaller than in the measured structure from which it began. The calculation leaves out thermal and zero-point expansion.", "The spins lie 7.2 Å or more apart and hardly couple, so they would be paramagnetic at all but the lowest temperatures."]}, "run_times": {"this_property": ["r²SCAN+rVV10 single point with electric field gradients (70 atoms, 60 k-points, spin-polarised): 2.6 min on 16 vCPUs (AMD EPYC).", "r²SCAN+rVV10 single point (70 atoms, 60 k-points, spin-polarised): 8.0 min on 16 vCPUs (Intel Xeon).", "Together these used 2.8 vCPU-hours."]}}